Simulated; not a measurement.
{"formula": "RbFeS2", "space_group": "C2/c", "property": "altermagnetism and spin splitting", "method": {"name": "r²SCAN+rVV10", "program": "dft", "known_error": "Its classing of a given order agreed with a second analysis for all 137 antiferromagnets in our tests, so it is as sure as the calculated order and structure."}, "notes": ["The remaining notes are on the crystal's structure and ground state.", "Without a U, the gap in r²SCAN+rVV10 of a compound with moments on an open d shell can be several times too narrow.", "r²SCAN+rVV10 can choose the wrong magnetic order, or give one to a crystal that really has none."], "structure": {"cell": {"a": 7.14, "b": 11.604, "c": 5.44, "beta": 112.36}, "sites": [["Rb", "4e", 0, 0.1442, 0.25], ["Fe", "4e", 0, 0.5026, 0.25], ["S", "8f", 0.191, 0.3935, 0.0997]], "relaxed_in": "r²SCAN+rVV10", "starting_structure": "a calculated one from the Materials Project"}, "values": {"is_altermagnet": false, "largest_spin_moment_within_a_sphere_μB": 3.24}, "measured": ["Measured: ordered moment 1.8 μB (powder, for Fe, neutron diffraction).", "Measured: ordered moment 1.83 μB (for Fe, moment slightly tilted from chain axis)."], "ground_state": {"method": "r²SCAN+rVV10", "program": "dft", "energy_above_hull_meV_per_atom": 0, "magnetic_order": "antiferromagnetic"}, "notes_on_the_results": {"notes": ["In the calculated order, spins are opposed in all of the Fe–Fe pairs at 2.72 Å. The real crystal's pattern can be another.", "It isn't an altermagnet, since an inversion takes one spin's atoms to the other's, which makes the two spins' bands the same at every k-point. None of the orders that were searched is one."]}}